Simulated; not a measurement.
{"formula": "CaAg2NiF6", "space_group": "Pmmn", "property": "band gap and magnetic moments under pressure", "method": {"name": "r²SCAN+U (U = 2.4 eV on Ni), from cells of slightly less and more volume with the shape and atoms relaxed, at 0 K", "program": "dft", "known_error": "In our tests of r²SCAN on nine mostly stiff crystals without moments, the gap's dE/d ln V was on average 1.0 eV from the measured one and its dE/dP 7 meV per GPa, though a soft crystal's error per GPa can be many times that, and those tests say nothing of a magnet's slopes."}, "notes": ["The remaining notes are on the crystal's structure and ground state.", "In our tests on five chlorides and bromides, the gap in r²SCAN with a U was up to 1.5 eV too narrow. We have tested no fluoride, whose gap may be several eV too narrow.", "r²SCAN+U can choose the wrong magnetic order, or give one to a crystal that really has none."], "caution": "Some of these results are doubtful; see the notes after them.", "structure": {"origin_choice": 2, "cell": {"a": 5.736, "b": 8.232, "c": 6.171}, "sites": [["Ag", "4e", 0.25, 0.0461, 0.178], ["Ca", "2a", 0.25, 0.25, 0.696], ["Ni", "2b", 0.25, 0.75, 0.7973], ["F", "4e", 0.25, 0.5096, 0.7922], ["F", "4f", 0.0138, 0.25, 0.4121], ["F", "4f", 0.5168, 0.25, 0.9609]], "relaxed_in": "r²SCAN+U (U = 2.4 eV on Ni)", "starting_structure": "a calculated one from the Alexandria database"}, "values": {"gap_slope_with_pressure_meV_per_GPa": -29.3, "gap_slope_with_log_volume_eV": 1.85, "least_direct_gap_slope_with_log_volume_eV": 1.89, "log_moment_slope_with_log_volume": -0.02, "hydrostatic_bulk_modulus_GPa": 63.0}, "ground_state": {"method": "r²SCAN+U", "program": "dft", "energy_above_hull_meV_per_atom": 95, "band_gap_eV": 2.51, "magnetic_order": "ferromagnetic", "kind_of_order_is_decided_in_this_method": false}, "notes_on_the_results": {"notes": ["With 2% less and more volume (steps of 0.02 in ln V), and the shape and atoms relaxed, in the same magnetic order, the pressure changes by +1.33 and −1.19 GPa, which is a bulk modulus of 63.0 GPa. Each 1% of volume changes a by 0.34%, b by 0.35% and c by 0.31%.", "The r²SCAN+U gap changes by −40 meV when squeezed and by +34 meV when stretched, so dE/d ln V is 1.85 eV and dE/dP is −29.3 meV per GPa.", "The least direct gap changes by −40 meV when squeezed and by +36 meV when stretched, so its dE/d ln V is 1.89 eV and its dE/dP is −29.9 meV per GPa.", "The integral of the spin density's size, which is 0.21 μB per atom, changes by +0.05% when squeezed and by −0.05% when stretched, so d ln m/d ln V is −0.02. The net moment doesn't change.", "A small strain leads to a lower energy, so the structure may be unstable, and these results are for it with its symmetry kept.", "The remaining notes are on the crystal's structure and ground state.", "The magnetic order is undecided, since the lowest states are too close to rank with confidence."]}, "run_times": {"this_property": ["r²SCAN+U relaxation in a fixed cell, 6 runs (20 atoms, 144 k-points, spin-polarised): from 23 s (2 steps) to 64 s (4 steps) on 16 vCPUs, summing to 4.1 min.", "r²SCAN+U single point with band energies, 3 runs (20 atoms, 144 k-points, spin-polarised): from 30 s (bands at 49 k-points) to 42 s (bands at 50 k-points) on 16 vCPUs (Intel Xeon), summing to 1.8 min.", "Together these used 94 vCPU-minutes."]}}